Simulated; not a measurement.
{"film": "amorphous In–Ga–Zn oxide (In:Ga:Zn = 2:1:3)", "defect": "one added H", "method": "Plane-wave PAW DFT in VASP 6.6.1, with the potentials In_d, Ga_d_GW, Zn, O and H, at 450 eV, in a periodic amorphous cell of about 72 metal atoms, made self-consistent at the one k-point (¼, ¼, ¼). Each run begins with a rough one in PBEsol, which in a charged cell gives a BRMIX warning, as it starts from neutral atoms. Every run is a single point at a structure that r²SCAN relaxed in our DFT code, in a cell that a learned potential had quenched. A defect's structure is a minimum from a search about one site. It needn't be the lowest there, nor its charge the stable one. The cell has one defect for about 100 O, and a uniform background cancels any charge. Its O are matched to the perfect film's by the least movement, which also names any vacant site, and a distance from the defect is from the nearest of that site and its H. r²SCAN and LAK are meta-GGAs, and HSE06 is a screened hybrid. A shift is a core electron's binding energy, as XPS sees it, less its element's mean in the perfect cell. An initial-state shift has no hole, and is that of the depth of r²SCAN's 1s level, for the metals too. A shift with the hole comes from the cost in total energy of taking an electron from one atom's O 1s, In 3d, Ga 2p or Zn 2p shell and out of the cell, while the valence electrons relax, without spin, and the atoms and the other core electrons are held. That cost less the 1s level's depth is set against its mean over eight O, or two atoms of that metal, drawn at random from the perfect cell, and the difference is added to the initial-state shift. A defect's cell is aligned with the perfect one on the levels of the half of the atoms that lie furthest from the defect. The atoms described are any hydroxyl's O, the nearest metal to any H on metal and, where electrons are trapped, the nearby metal or pair of metals whose spheres gain most s electrons in r²SCAN. Beside an H, those must also match the metals that hold the electrons in our DFT code. If that leaves no O or no metal, the most changed one is added, which is that within 4 Å whose 1s level the defect moves most, up or down. In, Ga and Zn count as bonded to O within 2.65, 2.35 and 2.5 Å, and to H within 2.45, 2.2 and 2.25, and H to O within 1.3.", "film's_making": "The film is modelled by 7 cubic, periodic and stoichiometric cells of 162 atoms, with no surface and no hydrogen of their own. A learned potential cooled each from a melt, at 10 K/ps from 1,900 to 700 K, at no pressure. 3 more of this film's cells were dropped for beginning to crystallise. r²SCAN relaxed the cells to zero pressure, though a cube keeps a shear stress of about 1 GPa, and aged them: it put a vacancy (neutral, and +2) or a proton at each O, or a hydride beside each metal atom, relaxed, undid that and relaxed again, and kept any form that was over 0.04 eV lower with no O–O or metal–metal bond. A wider search can still find lower ones. A sputtered or ALD film isn't made so, and its structure may differ.", "known_errors": "An initial-state shift can have the wrong sign beside a defect: in our first 450 or so defects, r²SCAN's hole added 0.4 to 1.0 eV at a hydroxyl, and took 0.3 to 1.0 eV from a metal with trapped electrons, 0.2 ± 0.1 from a hydride's metal and 0.1 ± 0.2 from an O beside a vacancy. Beside a charged defect that was alone, with no free carriers, the shifts would be roughly 0.2 eV higher for each positive charge and lower for each negative one, which can be 100% of them, and that isn't added. The few drawn atoms leave the zero of the shifts with a hole unsure by about 0.04 eV, or 8% of a shift of 0.5 eV. In five defects' cells, a cutoff of 600 eV or four k-points moved r²SCAN's shifts by at most 0.01 eV, or 2% of their mean size. Between gases, such shifts were within about 5% of those of PySCF with all electrons, though each metal had only two or three gases. No larger cell was tried, and no second code has repeated a film.", "lab_check": "Against hydroxyls' measured O 1s shifts in eight crystalline hydroxides and oxyhydroxides, r²SCAN's were 14% (0.16 eV) off on average, mostly too small, which passes our bar of 25%. LAK's and HSE06's were 12% off. In amorphous InGaZnO₄, ZnGa₂O₄ and ZnAl₂O₄, seven separations of O 1s from a metal's line, less the same in that metal's own oxide, were 92% (0.23 eV) off in r²SCAN, which misses that bar, though the sources themselves scatter by 0.1 to 0.3 eV. The shifts of metal–metal bonds in GaSe and InSe had the right sign and were 33% too small, but are too few for a test. No shift at a vacancy or a hydride was checked.", "series": "XPS shifts: added H atoms in amorphous In–Ga–Zn oxide (In:Ga:Zn = 2:1:3)", "cell": {"name": "cell 4, site 117, from a search of the whole cell", "atoms_with_no_defect": "In24 Ga12 Zn36 O90", "side_Å": 12.63, "film's_density_g/cm³": 6.06}, "charge": "−1", "hydrogen_is": "a hydroxyl", "atoms_within_4_Å_of_the_defect_or_described_below,_by_their_numbers_in_this_cell,_xyz_in_Å": "H 162: 0.00 0.00 0.00; O 90: -0.04 -0.70 -0.68; O 130: -0.82 0.72 1.44; Zn 39: -1.93 -1.32 -0.07; Zn 65: -0.19 0.27 -2.34; Zn 40: 0.33 -0.80 2.39; Zn 48: 0.98 -2.35 0.22; O 88: -0.63 2.06 -1.59; O 134: 2.29 1.15 -0.89; O 96: -0.64 -2.45 1.20; In 20: -1.98 2.00 0.02; O 104: 1.75 0.72 2.17; Ga 25: 2.92 0.54 0.70; Zn 71: 0.99 2.77 -0.89; O 117: -2.93 0.18 -1.00; O 97: 2.80 -1.31 0.42; In 10: 0.35 2.33 2.44; O 141: 1.54 -2.89 -1.51; O 118: -1.49 -1.06 -3.21; O 77: -3.24 -1.13 1.44; In 21: -2.45 0.36 2.81; O 158: -1.06 3.51 1.34; In 23: 3.13 -1.53 -1.82; In 16: 2.37 4.42 0.47", "about_this_form": ["Unlike most, this form came from a search of the whole cell, and its H lies within 3.5 Å of the site.", "Its H is bonded as at charge +1, and metals nearby trap the two further electrons. Except in Ga-rich films with no In, such forms nearly always lie over their site's form at +1 in HSE06, even with the Fermi level at the conduction edge.", "The film doesn't go back once this defect is undone, so its changes include a lasting rearrangement."], "atoms": [{"line": "O 1s of atom 90", "is": "a hydroxyl's O", "neighbours_(and_how_many_O_each_metal_has)": "Zn at 1.93 Å (4 O), Zn at 2.08 Å (5 O), Zn at 2.14 Å (5 O); H at 0.976 Å", "from_the_defect_Å": 0.98, "in_the_perfect_film": "Ga at 1.88 Å (4 O), Zn at 1.96 Å (4 O), In at 2.17 Å (5 O), Zn at 2.23 Å (4 O)", "moved_from_there_Å": 2.87, "initial-state_shift_in_r²SCAN_eV": 0.36, "of_which_the_change_from_the_perfect_film_eV": 0.22, "shift_with_the_hole_eV": {"r²SCAN": 1.17, "LAK": 1.27, "HSE06": 1.16}}, {"line": "In 3d of atom 16", "is": "a metal with a share of the trapped electrons", "neighbours": "O at 2.09, 2.12, 2.27 and 2.54 Å; nearest metal Zn at 2.54 Å", "from_the_defect_Å": 5.04, "in_the_perfect_film": "O at 2.06, 2.07, 2.10, 2.23 and 2.24 Å; nearest metal Ga at 3.01 Å", "moved_from_there_Å": 0.25, "s_electrons_gained_in_r²SCAN": 0.17, "initial-state_shift_in_r²SCAN_eV": 0.05, "of_which_the_change_from_the_perfect_film_eV": -0.06, "shift_with_the_hole_eV": {"r²SCAN": -0.49, "LAK": -0.49, "HSE06": -0.54}}, {"line": "Zn 2p of atom 71", "is": "a metal with a share of the trapped electrons", "neighbours": "O at 1.91, 2.01 and 2.07 Å; nearest metal In at 2.54 Å", "from_the_defect_Å": 3.07, "in_the_perfect_film": "O at 1.88, 1.96, 1.97 and 2.03 Å; nearest metal Zn at 2.61 Å", "moved_from_there_Å": 0.82, "s_electrons_gained_in_r²SCAN": 0.07, "initial-state_shift_in_r²SCAN_eV": 0.74, "of_which_the_change_from_the_perfect_film_eV": 0.57, "shift_with_the_hole_eV": {"r²SCAN": -0.04, "LAK": -0.12, "HSE06": -0.07}}], "other_atoms_within_4_Å": {"columns": "the atom (and its neighbours), its distance from the defect in Å, its initial-state shift in r²SCAN, and the change in that from the perfect film, in eV", "rows": ["O 130 (In3Zn) 1.81 0.01 0.17", "Zn 39 (5 O, was 4 O) 2.34 -0.35 -0.55", "Zn 65 (4 O) 2.37 -0.11 0.01", "Zn 40 (5 O) 2.54 0.69 0.29", "Zn 48 (5 O, was 4 O) 2.56 0.08 -0.19", "O 88 (InZn3) 2.68 0.07 -0.43", "O 134 (GaZn2, was In2Zn) 2.71 -0.26 -0.28", "O 96 (InZn4) 2.81 0.16 -0.61", "In 20 (6 O) 2.81 -0.15 -0.04", "O 104 (InGaZn2) 2.88 0.49 0.28", "Ga 25 (4 O) 3.06 -0.07 -0.10", "O 117 (In2Zn2) 3.10 -0.14 -0.24", "O 97 (In2GaZn) 3.12 0.41 0.36", "In 10 (5 O, was 6 O) 3.39 0.61 0.50", "O 141 (InGaZn) 3.60 -0.01 -0.06", "O 118 (Zn4) 3.70 -0.09 -0.13", "O 77 (In3Zn) 3.72 -0.22 -0.03", "In 21 (6 O) 3.75 -0.06 0.12", "O 158 (In2Ga) 3.91 0.30 0.16", "In 23 (5 O) 3.93 0.29 0.40"]}, "initial-state_shifts_in_r²SCAN_of_the_cell's_89_O_other_than_a_hydroxyl's": {"mean_change_from_the_perfect_film_of_the_11_within_4_Å_eV": -0.07, "greatest_eV": {"here": 0.82, "at_the_same_sites_in_the_perfect_film": 0.77}, "number_over_+0.8_eV": {"here": 1, "at_the_same_sites_in_the_perfect_film": 0}}, "rough_addition_to_the_shifts_beside_the_defect_if_it_were_alone,_with_no_background_or_free_carriers,_as_a_point_charge_in_the_film's_calculated_static_permittivity_eV": -0.19, "mean_seconds_for_one_hole_on_16_vCPUs,_with_the_last_two_starting_from_r²SCAN's_orbitals": {"the start in PBEsol": 258, "r²SCAN": 425, "LAK": 505, "HSE06": 2771}, "run_times": ["r²SCAN ground state, with core levels and field gradients, in VASP, 2 runs (162 to 163 atoms): 672 to 685 s each on 16 vCPUs (AMD EPYC, Intel Xeon).", "single points with a core hole in r²SCAN, then LAK, then HSE06, in VASP, 3 runs (163 atoms): 3,225 to 4,973 s each on 16 vCPUs (AMD EPYC).", "LAK ground state, with core levels and field gradients, in VASP (163 atoms): 793 s on 16 vCPUs (AMD EPYC).", "HSE06 ground state, with core levels and field gradients, in VASP (163 atoms): 3,499 s on 16 vCPUs (AMD EPYC)."]}